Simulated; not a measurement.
{"formula": "YPt3Ga2", "space_group": "P6_3/mmc", "property": "Bader charges", "method": {"name": "r²SCAN, with Bader's analysis of the density", "program": "our DFT code", "known_error": "In our tests on over 100 crystals, our DFT code's and VASP's mean charges of an element differed by 0.01 e in the median, and by about 0.3 e at most, in perchlorates, where our DFT code's match a calculation with all the electrons."}, "notes": ["Sites are numbered by element in the order of the structure's list, and are given only where an element's atoms differ by 0.05 e or more.", "A Bader charge is not an oxidation state: in a salt it's usually smaller, and in an alloy it also counts how the atoms share the space.", "Our own script averages the atoms' charges, and gives any maximum of the density on a bond between two like atoms of a non-metal or metalloid to those atoms.", "Electrons between the atoms, as in an electride, count as an atom's unless the density has a maximum there.", "The values leave out spin–orbit coupling."], "values": {"mean_charges_e": {"Y": 1.86, "Pt": -1.06, "Ga": 0.66}, "charges_of_unlike_sites_e": {"Pt1": -0.72, "Pt2": -1.23}, "mean_basin_volumes_Å3": {"Y": 14.0, "Pt": 21.2, "Ga": 12.6}}, "structure": {"cell": {"a": 4.364, "c": 12.467}, "sites": [["Y", "2b", 0, 0, 0.25], ["Pt", "2a", 0, 0, 0], ["Pt", "4f", "1/3", "2/3", 0.123], ["Ga", "4f", "1/3", "2/3", 0.5846]], "relaxed_in": "r²SCAN", "starting_structure": "a calculated one from the Alexandria database"}, "ground_state": {"method": "r²SCAN", "program": "our DFT code", "energy_above_hull_meV_per_atom": 0, "magnetic_order": "none"}, "run_times": {"this_property": ["Our DFT code, r²SCAN single point with Bader charges (12 atoms, 484 k-points): 29 s on 4 vCPUs (AMD EPYC)."]}}